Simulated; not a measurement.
{"formula": "Sr2FeOsO6", "space_group": "Fm-3m", "property": "band gap and magnetic moments under pressure", "method": {"name": "r²SCAN+U (U = 2.5 eV on Fe), from cells of slightly less and more volume with the shape and atoms relaxed, at 0 K", "program": "dft", "known_error": "In our tests of r²SCAN on nine mostly stiff crystals without moments, the gap's dE/d ln V was on average 1.0 eV from the measured one and its dE/dP 7 meV per GPa, though a soft crystal's error per GPa can be many times that, and those tests say nothing of a magnet's slopes."}, "notes": ["The slopes leave out spin–orbit coupling, which can change them.", "The remaining notes are on the crystal's structure and ground state.", "A real form can lie above another if it is made at high pressure or temperature. DFT can also misrank two forms, as r²SCAN puts rutile above anatase, and hcp Co above bcc.", "The magnetic orders were compared without spin–orbit coupling, which is strong on Os, and can change which is lowest.", "r²SCAN+U can choose the wrong magnetic order, or give one to a crystal that really has none."], "caution": "Some of these results are doubtful; see the notes after them.", "values": {"gap_slope_with_pressure_meV_per_GPa": -3.3, "gap_slope_with_log_volume_eV": 0.59, "least_direct_gap_slope_with_log_volume_eV": -0.36, "log_moment_slope_with_log_volume": 0.14, "hydrostatic_bulk_modulus_GPa": 178}, "structure": {"cell": {"a": 7.88}, "sites": [["Sr", "8c", 0.25, 0.25, 0.25], ["Fe", "4a", 0, 0, 0], ["Os", "4b", 0.5, 0.5, 0.5], ["O", "24e", 0.2531, 0, 0]], "relaxed_in": "r²SCAN+U (U = 2.5 eV on Fe)", "starting_structure": "a calculated one from the Materials Project"}, "ground_state": {"method": "r²SCAN+U", "program": "dft", "energy_above_hull_meV_per_atom": 8, "band_gap_eV": 0.65, "band_gap_with_spin_orbit_eV": 0.59, "magnetic_order": "antiferromagnetic"}, "notes_on_the_results": {"notes": ["With 2% less and more volume (steps of 0.02 in ln V), and the shape and atoms relaxed, in the same magnetic order, the pressure changes by +3.73 and −3.40 GPa, which is a bulk modulus of 178 GPa.", "The r²SCAN+U gap changes by −14 meV when squeezed and by +10 meV when stretched, so dE/d ln V is 0.59 eV and dE/dP is −3.3 meV per GPa.", "The least direct gap changes by +6 meV when squeezed and by −9 meV when stretched, so its dE/d ln V is −0.36 eV and its dE/dP is 2.0 meV per GPa.", "The integral of the spin density's size, which is 0.70 μB per atom, changes by −0.30% when squeezed and by +0.27% when stretched, so d ln m/d ln V is 0.14.", "Its elastic constants didn't settle whether the structure is mechanically stable, and these results are for it with its symmetry kept.", "A slope of under 1 eV in the volume is within the method's error, so even its sign is unsure.", "The remaining notes are on the crystal's structure and ground state.", "The crystal lies 8 meV per atom above another structure of this formula, one from our own calculations in space group I4/m.", "In its magnetic order, a distortion strains the crystal by up to 0.8%, which is averaged out in the structure that is given.", "The crystal has moments on Os, which has no U, and in our tests on such compounds the gap in r²SCAN+U was typically a third of HSE06's."]}, "run_times": {"this_property": ["r²SCAN+U relaxation in a fixed cell, 5 runs (20 atoms, 150 k-points, spin-polarised): from 13 s (2 steps) to 22 s (3 steps) on 16 vCPUs (AMD EPYC), summing to 91 s.", "r²SCAN+U single point with band energies, 3 runs (20 atoms, 150 k-points, bands at 28 k-points, spin-polarised): 13 to 14 s each on 16 vCPUs (AMD EPYC), summing to 40 s.", "Together these used 35 vCPU-minutes."]}}